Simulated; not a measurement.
{"property": "core-level binding energies and their shifts (XPS)", "surface": "α-cristobalite SiO₂(101) with 4.9 single silanols per nm²", "species": "What this step leaves on the surface.", "step": "First ligand exchange, on α-cristobalite SiO₂(101) with 4.9 single silanols per nm²: AlMe₂Cl monomer binds at O–H and loses Me as CH₄", "equation": "O–H* + AlMe₂Cl → O–AlMeCl* + CH₄", "notation": "A star marks what is bound to the surface. Me is methyl. AlMe₂Cl arrives as a monomer. Such compounds can form dimers or chains, and the energies leave out what it takes to part those.", "molecules": ["AlMe₂Cl, chlorodimethylaluminium (DMAC)", "CH₄, methane"], "structure_from": "r²SCAN+rVV10 in our DFT code relaxed it, after a search with a learned potential. In that functional the step's energy is -2.84 eV, where a negative one is downhill. That doesn't show that the step occurs, and the product may have lower forms.", "series": ["Core levels after a step on several surfaces: AlMe₂Cl monomer binds at X–H and loses Me as CH₄, changing the surface", "Core levels after a step on α-cristobalite SiO₂(101) with 4.9 single silanols per nm²: MMe₂Cl binds at O–H and loses Me as CH₄, changing the central atom M", "Core levels after a step on α-cristobalite SiO₂(101) with 4.9 single silanols per nm²: AlClL₂ binds at O–H and loses L as HL, changing the ligand L", "Core levels after a step on α-cristobalite SiO₂(101) with 4.9 single silanols per nm²: a precursor of Al binds at O–H and loses Me as CH₄, changing the rest of the precursor", "Core levels after a step on α-cristobalite SiO₂(101) with 4.9 single silanols per nm²: AlMe₂Cl monomer binds at O–H and loses L as HL, changing which ligand L reacts"], "slab": "The slab was cut from the bulk crystal, with two sheets of tetrahedra. Its lowest layers are held at the bulk's places, and their cut bonds are capped with H. Its top was annealed with the learned potential PET-MAD-S 1.6, and r²SCAN+rVV10 then chose among several forms. Here its cell has 64 O, 32 Si, 18 H, Al, C and Cl in all, on 1.63 nm², which makes 0.61 of the added species per nm².", "definition": "A binding energy is the energy that takes one electron out of that atom's core shell, with the other electrons relaxed and the nuclei held, as in the main line of an X-ray photoelectron spectrum (XPS). It counts from the clean face's vacuum level, with the substrate's own lines held where they are on the clean face, as spectra are aligned in practice. A measured spectrum counts from the sample's Fermi level, and so lies several eV lower, so it's the distances between the lines here, the substrate's included, that compare with one. A shift is this line less the other, so that a positive one is a higher binding energy. Its initial-state part is the change in the depth of the shell's Kohn–Sham level without a hole, and its final-state part is the rest, which is negative where the hole is better screened. Satellites, multiplets and vibrations are left out.", "method": "Plane-wave PAW DFT in VASP 6.6.1, in r²SCAN, HSE06 and PBEsol, all on that one structure, with a cutoff of 450 eV, real-space projectors, Gaussian smearing of 0.05 eV, the Γ point, and the Coulomb kernel cut off across the vacuum. The PAW files are O, Si_GW, H, Al_GW, C and Cl_GW. Each energy is the difference of two self-consistent total energies, with and without the hole (ΔSCF). The hole is spherical and has no spin, and the rest of the core is frozen. The runs have no spin. The electron leaves the slab. Our own classical correction turns the thin slab, with a hole in every cell, into a thick solid with one hole. It treats the hole as a charge in a layered dielectric (after Komsa and Pasquarello, Phys. Rev. Lett. 110, 095505, 2013), whose permittivity is the slab's own answer to a field in r²SCAN. With a hole the bands' fillings are held, with few or no empty bands, so VASP's warnings of too few bands and of their order are expected. The energy is minimised until a step gains under 3 meV, or for at most 16 steps (twice, if those still gain over 30), in PBEsol from the ground state's orbitals, and then in each other functional from the last one's. That aims at the state which grows out of the ground state, though where the hole pulls an empty level down, electrons can drift into it. Charges are Bader's, from critic2, and count the hole's own. They're only a rough guide to a shift, since a hole makes its atom's basin swell, and the border between two atoms of one element moves easily. So a species' gain of Bader electrons overstates what the hole draws from the slab, most of all where its atom is bonded to the surface. A bond here is a distance within about 0.4 Å of the sum of two covalent radii. For H that is 0.3 Å, so a line's fragment may be named without an H that bridges to the surface.", "scale": "The calculation gives only differences, so each functional is made to match one measured line of each element, which no shift depends on: Al 2p3/2 at 72.7 eV from the Fermi level in aluminium (as given by Preobrajenski et al., 2021), with HSE06 made to match r²SCAN on AlCl3 gas instead; Cl 2p3/2 at 207.39 eV in HCl gas (as given by Beach, 1985); C 1s at 290.84 eV in CH4 gas (as given by Wang and Chong, 2025); O 1s at 539.9 eV in H2O gas (as given by Ozaki et al., 2016); Si 2p3/2 at 107.1 eV in SiH4 gas (our estimate from the 107.3 eV that Ozaki et al., 2016 give for Si 2p, which we take for the doublet's centre). ", "known_errors": "Our lab check was on OH, water and small molecules on oxides, half of them on TiO₂. r²SCAN missed 14 measured shifts between two lines of one element in one sample by 0.30 eV on average, or 11% of their mean size (HSE06 by 0.31 eV and PBEsol by 0.29 eV), and by 1.1 at most, and had the right sign in 14 of the 14 of 0.2 eV or more. It missed 4 distances between lines of unlike elements by 0.34 eV on average, or 0.16% (HSE06 by 0.26 eV and PBEsol by 0.53 eV), and by 0.5 at most. That met our own marks. It had no case like this one, with such a species on this sort of substrate, so these values' errors may be larger. The scale of Al is set in a metallic crystal, and carries over to other materials less well. On such scales r²SCAN's binding energies of gases were off from measurements by -0.1 to +0.1 eV for Sn, -1.2 to -0.3 eV for Ti, -1.1 to -0.3 eV for Cr, +0.3 to +0.4 eV for Fe and +0.2 to +0.9 eV for Co (at most 0.3%), and no other element was tested. A distance between such a line and another element's has that error too, and shifts between like compounds should be surer. On the molecules by which we chose the PAW files, r²SCAN's shifts differed on average from those of all-electron PySCF, whose whole core relaxes, by 0.15 eV for Al (6%; 6 molecules; 0.09 eV in the final-state part alone), 0.09 eV for Cl (3%; 7 molecules; 0.03 eV in the final-state part alone), 0.05 eV for C (1%; 10 molecules; 0.03 eV in the final-state part alone), 0.03 eV for O (2%; 8 molecules; 0.05 eV in the final-state part alone) and 0.18 eV for Si (7%; 6 molecules; 0.11 eV in the final-state part alone). In tests on a few insulators and semiconductors, a line moved by 0.03 eV on average and 0.16 at most with the holes twice as far apart, at the same coverage (21 holes, in PBEsol); by 0.03 eV on average and 0.10 at most with a thicker slab (9 holes, in PBEsol); by 0.01 eV on average and 0.08 at most with a finer k-mesh (15 holes, in PBEsol); by 0.03 eV on average and 0.13 at most with a cutoff of 600 eV and exact projectors (9 holes, in r²SCAN). Between our thin slabs of one compound, the distance of the substrate's own lines from each other varies by up to about 0.4 eV (0.7 in SrTiO₃). No shift of a surface species from a free molecule was checked against measurements, and such a one also has the error of the face's vacuum level. The lines are for this coverage, and include the field of the species in the other cells. In three PBEsol tests outside metals, a quarter of the coverage moved a line by 0.14 to 0.37 eV, or 14 to 27% of the species' change to the vacuum level. A line also depends on its structure: bonds 0.02 Å shorter moved one molecule's Hf 4f by 0.22 eV.", "substrate": {"about": "Its own lines are of a hole on one atom near the clean slab's middle, which is only 4 Å under its outermost atoms, moved by their initial-state shifts to the mean of that element's atoms there.", "binding_energy_eV": {"Si 2p3/2": {"r²SCAN": 108.64, "HSE06": 108.69, "PBEsol": 108.4}, "O 1s": {"r²SCAN": 537.97, "HSE06": 537.95, "PBEsol": 537.94}}, "electronic_permittivity_in_the_slab's_middle_in_r²SCAN": 2.2, "change_of_the_vacuum_level_from_the_clean_face's_in_r²SCAN_eV": 0.15}, "lines": [{"line": "Al 2p3/2", "atom": "Al1", "which_is": "Al in CH3AlCl, bonded to C and Cl, and to 2 O of the surface", "atoms_like_it_with_itself": 1, "bond_lengths_ang": {"C": [1.94], "Cl": [2.15], "surface O": [1.73, 1.95]}, "height_over_the_clean_face's_outermost_heavy_atom_ang": 0.9, "binding_energy_eV": {"r²SCAN": 80.03, "HSE06": 80.0, "PBEsol": 79.85}, "shifts": [{"from": "free AlMe2Cl's Al bonded to 2 C and Cl", "eV": {"r²SCAN": -0.42, "HSE06": -0.43, "PBEsol": -0.52}, "initial-state_part_in_r²SCAN_eV": 0.25, "final-state_part_in_r²SCAN_eV": -0.67}], "in_r²SCAN": {"bader_charge_without_and_with_the_hole_e": [2.4, 2.66], "species'_gain_of_bader_electrons_with_the_hole": 0.25, "correction_for_the_hole's_images_already_included_eV": 2.16}}, {"line": "Cl 2p3/2", "atom": "Cl2", "which_is": "Cl in CH3AlCl, bonded to Al", "atoms_like_it_with_itself": 1, "bond_lengths_ang": {"Al": [2.15]}, "hydrogen_bonds": ["accepted from O, 2.17 Å from the H"], "height_over_the_clean_face's_outermost_heavy_atom_ang": 1.8, "binding_energy_eV": {"r²SCAN": 204.86, "HSE06": 204.85, "PBEsol": 204.88}, "shifts": [{"from": "free AlMe2Cl's Cl bonded to Al", "eV": {"r²SCAN": -0.49, "HSE06": -0.48, "PBEsol": -0.49}, "initial-state_part_in_r²SCAN_eV": 0.16, "final-state_part_in_r²SCAN_eV": -0.65}], "in_r²SCAN": {"bader_charge_without_and_with_the_hole_e": [-0.81, 0.03], "species'_gain_of_bader_electrons_with_the_hole": 0.11, "correction_for_the_hole's_images_already_included_eV": 2.23}}, {"line": "C 1s", "atom": "C3", "which_is": "C in CH3AlCl, bonded to 3 H and Al", "atoms_like_it_with_itself": 1, "bond_lengths_ang": {"H": [1.09, 1.09, 1.1], "Al": [1.94]}, "height_over_the_clean_face's_outermost_heavy_atom_ang": 2.0, "binding_energy_eV": {"r²SCAN": 289.27, "HSE06": 289.31, "PBEsol": 289.35}, "shifts": [{"from": "free AlMe2Cl's C bonded to 3 H and Al", "eV": {"r²SCAN": -0.64, "HSE06": -0.63, "PBEsol": -0.64}, "initial-state_part_in_r²SCAN_eV": -0.07, "final-state_part_in_r²SCAN_eV": -0.57}], "in_r²SCAN": {"bader_charge_without_and_with_the_hole_e": [-0.73, -1.36], "species'_gain_of_bader_electrons_with_the_hole": 0.09, "correction_for_the_hole's_images_already_included_eV": 2.26}}, {"line": "O 1s", "atom": "O4", "which_is": "surface O bonded to H and Si, and to Al of the species", "atoms_like_it_with_itself": 1, "bond_lengths_ang": {"H": [0.98], "Si": [1.69], "species Al": [1.95]}, "hydrogen_bonds": ["donated to O, 2.15 Å from the H"], "height_over_the_clean_face's_outermost_heavy_atom_ang": -0.1, "binding_energy_eV": {"r²SCAN": 540.01, "HSE06": 540.0, "PBEsol": 539.89}, "shifts": [{"from": "the substrate's own line", "eV": {"r²SCAN": 2.04, "HSE06": 2.05, "PBEsol": 1.94}, "initial-state_part_in_r²SCAN_eV": 1.75, "final-state_part_in_r²SCAN_eV": 0.29}], "in_r²SCAN": {"bader_charge_without_and_with_the_hole_e": [-1.53, -0.93], "correction_for_the_hole's_images_already_included_eV": 2.05}}, {"line": "O 1s", "atom": "O5", "which_is": "surface O bonded to Si, and to Al of the species", "atoms_like_it_with_itself": 1, "bond_lengths_ang": {"Si": [1.59], "species Al": [1.73]}, "height_over_the_clean_face's_outermost_heavy_atom_ang": -0.3, "binding_energy_eV": {"r²SCAN": 536.88, "HSE06": 536.83, "PBEsol": 536.89}, "shifts": [{"from": "the substrate's own line", "eV": {"r²SCAN": -1.09, "HSE06": -1.12, "PBEsol": -1.05}, "initial-state_part_in_r²SCAN_eV": -0.99, "final-state_part_in_r²SCAN_eV": -0.1}], "in_r²SCAN": {"bader_charge_without_and_with_the_hole_e": [-1.63, -0.89], "correction_for_the_hole's_images_already_included_eV": 2.04}}], "agreement_of_the_functionals": {"shifts_whose_sign_they_agree_on": 5, "shifts_whose_sign_they_disagree_on": 0, "their_mean_span": "0.06 eV, or 6% of the shifts' mean size"}, "clean_face's_top_atoms'_binding_energies_in_r²SCAN_eV": ["O bonded to H and Si, 0.3 Å deep: 538.52", "O bonded to 2 Si, 1.3 Å deep: 538.13", "O bonded to 2 Si, 1.9 Å deep: 538.04", "O bonded to 2 Si, 2.9 Å deep: 537.98"], "structure": {"about": "In Å, with z along the outward normal. The atoms with lines are numbered, and the rest of the species and the slab's nearest atoms follow.", "cell_ang": [[12.857, 0.0, 0.0], [-2.052, 12.692, 0.0], [0.0, 0.0, 22.0]], "atoms": ["Al1 0.00 0.00 0.00", "Cl2 0.05 1.94 0.92", "C3 0.22 -1.56 1.14", "O4 1.70 0.06 -0.95", "O5 -1.27 -0.06 -1.17", "H -0.40 -1.48 2.03", "H 1.25 -1.71 1.48", "H -0.10 -2.47 0.62", "H 2.09 -0.84 -0.93", "Si -1.67 -0.67 -2.59", "Si 2.09 0.94 -2.34", "H -1.43 3.01 -0.27", "H 1.79 -3.37 -0.44", "O 2.35 -0.19 -3.45", "O 0.77 1.80 -2.63", "O -1.21 0.39 -3.75", "O -0.88 -2.08 -2.80", "O -3.23 -1.03 -2.81", "O 3.37 1.90 -2.15", "O 2.06 -2.96 -1.27", "O -2.07 3.53 -0.78", "Si -0.43 1.80 -3.73", "O 4.49 -1.40 -2.57", "Si 3.38 -1.41 -3.73"]}, "run_times": ["the ground state of a slab in VASP, in PBEsol and then r²SCAN and then HSE06, with its answer to a field (117 atoms): 1,410 s on 16 vCPUs (AMD EPYC).", "a core hole of a slab in VASP, in PBEsol and then r²SCAN and then HSE06, 5 runs (117 atoms): 545 to 1,070 s each on 16 vCPUs (AMD EPYC, Intel Xeon)."]}